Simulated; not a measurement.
{"formula": "Ag2Rh3O8", "space_group": "C2/m", "property": "relaxed structure and formation energy", "method": {"name": "r²SCAN", "program": "dft", "known_error": "On oxides and halides in our tests, it missed measured formation enthalpies by 0.07 eV per atom and volumes by 1% on average. Its competing phases and elements may have used any of our builds. Put on one zero, their energies agreed within 0.13 meV per atom in nine of ten, but about one magnetic run in fifty ended in another state."}, "notes": ["DFT took every step of the relaxation. No distortion of lower symmetry was looked for, except any that an order of spins or orbitals brings, so the crystal may be unstable against one.", "The hull is built from a list of measured and predicted phases of these elements, in the same method. Most of those were relaxed by a learned potential and then loosely by DFT, which in a few left the potential's cell as it was.", "In our tests the cohesive energies of 22 transition metals missed by 0.4 eV per atom on average, and a compound carries its elements' errors in proportion.", "The states at the Fermi level are averaged over about 0.1 eV.", "A label such as Rh1 counts that element's sites, in the structure's order.", "The formation energy is relative to fcc Ag, fcc Rh and O₂ molecules.", "Our list of phases has no other structure of this formula, so none was compared.", "Without a U, r²SCAN can turn an insulating oxide or halide with moments into a metal.", "The calculation leaves out spin–orbit coupling, which is strong on Rh, and can change or remove the moments, and with them the order and any gap.", "r²SCAN can give a metal moments that are too large, or that the real one lacks, and can choose the wrong order."], "caution": "Some of these results are doubtful; see the notes after them.", "structure": {"cell": {"a": 11.559, "b": 6.091, "c": 5.229, "beta": 118.11}, "sites": [["Ag", "4i", 0.3018, 0, 0.797], ["Rh", "2a", 0, 0, 0], ["Rh", "4h", 0, 0.2574, 0.5], ["O", "4i", 0.0996, 0, 0.7677], ["O", "4i", 0.3912, 0, 0.2747], ["O", "8j", 0.0984, 0.2229, 0.2898]], "relaxed_in": "r²SCAN", "before_relaxation": {"source": "a calculated one from the Alexandria database", "space_group": "C2/m", "cell": {"a": 11.428, "b": 6.199, "c": 5.333, "beta": 112.69}, "sites": [["Ag", "4i", 0.31, 0, 0.8444], ["Rh", "2a", 0, 0, 0], ["Rh", "4h", 0, 0.2573, 0.5], ["O", "4i", 0.0984, 0, 0.7471], ["O", "4i", 0.3929, 0, 0.3021], ["O", "8j", 0.0939, 0.2241, 0.2642]]}}, "values": {"formation_energy_eV_per_atom": -0.607, "energy_above_hull_meV_per_atom": 103, "cohesive_energy_eV_per_atom": 4.05, "band_gap_eV": 0.0, "states_at_fermi_level_per_eV_per_atom": 0.56, "unenhanced_sommerfeld_coefficient_mJ_per_K2_per_mol_of_atoms": 1.32, "density_g_per_cm3": 6.67, "volume_Å3_per_atom": 12.49, "magnetic_order": "ferromagnetic", "kind_of_order_is_decided_in_this_method": false, "net_moment_μB_per_formula_unit": 0.93, "dimensions_of_bonding": 3, "is_polar": false, "nearest_neighbours_Å": {"Rh–O": 1.93, "Ag–O": 2.21}, "neighbours": {"Ag": "6 O (3 at 2.21, 1 at 2.27 and 2 at 2.92 Å) [1 more O at 3.34 Å]", "Rh1": "6 O (4 at 1.95 and 2 at 2.03 Å) [RhO₆ octahedron, angles 80 to 100°]", "Rh2": "6 O (2 at 1.93, 2 at 1.94 and 2 at 2.06 Å) [RhO₆ octahedron, angles 80 to 100°]", "O1": "3 Rh (1 at 2.03 and 2 at 2.06 Å) and 1 Ag at 2.27 Å", "O2": "2 Rh at 1.94 Å (99° apart) and 1 Ag at 2.21 Å", "O3": "2 Rh at 1.93 and 1.95 Å (104° apart) and 2 Ag at 2.21 and 2.92 Å"}, "shortest_distances_of_other_pairs_Å": {"Rh–Rh": 2.96, "Ag–Rh": 3.46}, "lowest_mixture_of_other_formulas": [{"formula": "RhO2", "space_group": "P4_2/mnm", "share_of_atoms": 0.692, "formation_energy_eV_per_atom": -0.956, "structure_is_from": "the Materials Project"}, {"formula": "AgO", "space_group": "P2_1/c", "share_of_atoms": 0.308, "formation_energy_eV_per_atom": -0.156, "structure_is_from": "the Materials Project"}], "energy_above_that_mixture_meV_per_atom": 103, "lower_form_from_a_second_start": {"space_group": "C2/m", "cell": {"a": 13.03, "b": 6.093, "c": 5.24, "beta": 129.19}, "sites": [["Ag", "4i", 0.2941, 0, 0.676], ["Rh", "2a", 0, 0, 0], ["Rh", "4h", 0, 0.2559, 0.5], ["O", "4i", 0.0947, 0, 0.814], ["O", "4i", 0.3929, 0, 0.2126], ["O", "8j", 0.1057, 0.2224, 0.3548]]}}, "notes_on_the_results": {"notes": ["A second start reached a lower form with another magnetic state, so the kind of order isn't decided.", "In a separate calculation of its elastic constants at 0 K, a strain lowered the structure's energy, so it came out mechanically unstable. These values are for it undistorted.", "Through its 6 O, Ag shares edges with 2 Ag and 3 Rh, and corners with 7 Rh. Through its 6 O, Rh1 shares edges with 2 Ag and 4 Rh, and corners with 6 Ag. Through its 6 O, Rh2 shares edges with 2 Ag and 4 Rh, and corners with 4 Ag.", "Started from a learned potential's guess instead, DFT relaxes the crystal into another form, with space group C2/m and 12.40 Å³ per atom, which is 8 meV per atom lower, and which the energy above the hull doesn't count. That form is antiferromagnetic, with moments of up to 0.48 μB within atomic spheres.", "Neighbours in that form: Ag has 5 O (2 at 2.20, 1 at 2.23 and 2 at 2.34 Å) [distorted AgO₅ square pyramid]. Rh1 has 6 O (4 at 1.99 and 2 at 2.00 Å) [RhO₆ octahedron, angles 80 to 100°]. Rh2 has 6 O (2 at 1.94, 2 at 1.96 and 2 at 2.02 Å) [RhO₆ octahedron, angles 79 to 101°]. O1 has 3 Rh (1 at 2.00 and 2 at 2.02 Å). O2 has 2 Rh at 1.94 Å (100° apart) and 1 Ag at 2.23 Å. O3 has 2 Rh at 1.96 and 1.99 Å (101° apart) and 2 Ag at 2.20 and 2.34 Å. The shortest Rh–Rh distance is 2.97 Å, Ag–Rh 3.17 Å and Ag–Ag 3.37 Å.", "The other values and the later notes are of the crystal, and not of that form.", "In its magnetic order, a distortion shifts atoms by up to 0.02 Å, which is averaged out in the structure that is given."]}, "run_times": {"relaxation_and_ground_state": ["The learned potential PET-MAD, first guess at the structure, which DFT may not use (13 atoms): 16 s on 4 vCPUs (AMD EPYC).", "r²SCAN single point, 4 runs (13 atoms): from 12 s (60 k-points, spin-polarised) to 30 s (189 k-points, light settings) on 4 vCPUs, summing to 71 s.", "r²SCAN single point, 53 runs: from 6 s (13 atoms, 160 k-points, spin-polarised, light settings) to 73 s (26 atoms, 108 k-points, spin-polarised, light settings) on 16 vCPUs, summing to 17 min.", "r²SCAN relaxation, 12 runs (spin-polarised): from 9 s (13 atoms, 120 k-points, 2 steps) to 2.7 min (13 atoms, 252 k-points, 10 steps) on 16 vCPUs (AMD EPYC), summing to 12 min.", "r²SCAN single point with band energies, 4 runs (13 atoms, 576 k-points, spin-polarised): from 33 s (bands at 77 k-points) to 89 s (bands at 397 k-points) on 16 vCPUs (AMD EPYC), summing to 3.3 min.", "Together these used 8.7 vCPU-hours."]}}